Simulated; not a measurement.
{"formula": "Sc3Cu2Ga", "space_group": "P-3m1", "property": "relaxed structure and formation energy", "method": {"name": "r²SCAN", "program": "dft", "known_error": "On alloys and other crystals with few anions or none in our tests, it missed measured formation enthalpies by 0.05 eV per atom and volumes by 1.5% on average. Its competing phases and elements may have used any of our builds. Put on one zero, their energies agreed within 0.13 meV per atom in nine of ten, but about one magnetic run in fifty ended in another state."}, "notes": ["A learned potential took the relaxation's first steps, and DFT finished it. No distortion of lower symmetry was looked for, except any that an order of spins or orbitals brings, so the crystal may be unstable against one.", "The hull is built from a list of measured and predicted phases of these elements, in the same method. Most of those were relaxed by a learned potential and then loosely by DFT, which in a few left the potential's cell as it was.", "In our tests the cohesive energies of 22 transition metals missed by 0.4 eV per atom on average, and a compound carries its elements' errors in proportion.", "The states at the Fermi level are averaged over about 0.1 eV.", "A label such as Sc1 counts that element's sites, in the structure's order.", "The formation energy is relative to hcp Sc (ferromagnetic in r²SCAN, unlike the real metal; the moments lower that metal by about 40 meV per Sc atom), fcc Cu and α-Ga.", "Our list of phases has no other structure of this formula, so none was compared."], "structure": {"cell": {"a": 4.634, "c": 11.345}, "sites": [["Sc", "2c", 0, 0, 0.244], ["Sc", "2d", "1/3", "2/3", 0.0783], ["Sc", "2d", "1/3", "2/3", 0.5839], ["Cu", "1a", 0, 0, 0], ["Cu", "1b", 0, 0, 0.5], ["Cu", "2d", "1/3", "2/3", 0.8328], ["Ga", "2d", "1/3", "2/3", 0.3323]], "relaxed_in": "r²SCAN", "before_relaxation": {"source": "a calculated one from the Alexandria database", "space_group": "P-3m1", "cell": {"a": 4.663, "c": 11.415}, "sites": [["Sc", "2c", 0, 0, 0.2444], ["Sc", "2d", "1/3", "2/3", 0.0781], ["Sc", "2d", "1/3", "2/3", 0.5834], ["Cu", "1a", 0, 0, 0], ["Cu", "1b", 0, 0, 0.5], ["Cu", "2d", "1/3", "2/3", 0.8315], ["Ga", "2d", "1/3", "2/3", 0.3315]]}}, "values": {"formation_energy_eV_per_atom": -0.415, "energy_above_hull_meV_per_atom": 7, "cohesive_energy_eV_per_atom": 4.2, "band_gap_eV": 0.0, "states_at_fermi_level_per_eV_per_atom": 0.68, "unenhanced_sommerfeld_coefficient_mJ_per_K2_per_mol_of_atoms": 1.59, "density_g_per_cm3": 5.22, "volume_Å3_per_atom": 17.58, "magnetic_order": "none", "dimensions_of_bonding": 3, "is_polar": false, "nearest_neighbours_Å": {"Sc–Cu": 2.77, "Sc–Ga": 2.84}, "neighbours": {"Sc1": "5 Cu (1 at 2.77, 3 at 2.81 and 1 at 2.90 Å), 3 Ga at 2.86 Å and 6 Sc (3 at 3.27 and 3 at 3.31 Å)", "Sc2": "7 Cu (1 at 2.79, 3 at 2.82 and 3 at 2.86 Å), 1 Ga at 2.88 Å and 6 Sc (3 at 3.21 and 3 at 3.27 Å)", "Sc3": "4 Cu (1 at 2.82 and 3 at 2.84 Å), 4 Ga (3 at 2.84 and 1 at 2.85 Å) and 6 Sc (3 at 3.28 and 3 at 3.31 Å)", "Cu1": "8 Sc (2 at 2.77 and 6 at 2.82 Å) and 6 Cu at 3.28 Å", "Cu2": "8 Sc (6 at 2.84 and 2 at 2.90 Å) and 6 Ga at 3.28 Å", "Cu3": "8 Sc at 2.79 to 2.86 Å, 3 Ga at 3.27 Å and 3 Cu at 3.28 Å", "Ga": "8 Sc at 2.84 to 2.88 Å and 6 Cu (3 at 3.27 and 3 at 3.28 Å)"}, "lowest_mixture_of_other_formulas": [{"formula": "ScCu", "space_group": "Pm-3m", "share_of_atoms": 0.556, "formation_energy_eV_per_atom": -0.27, "structure_is_from": "the Materials Project"}, {"formula": "Sc3Ga2", "space_group": "I4/mcm", "share_of_atoms": 0.278, "formation_energy_eV_per_atom": -0.643, "structure_is_from": "the Materials Project"}, {"formula": "ScCuGa", "space_group": "Imm2", "share_of_atoms": 0.167, "formation_energy_eV_per_atom": -0.561, "structure_is_from": "Alexandria"}], "energy_above_that_mixture_meV_per_atom": 7}, "notes_on_the_results": {"notes": ["The relaxed crystal is itself among the listed phases, one from Alexandria.", "No lower state came from starting with parallel or opposed spins."]}, "run_times": {"relaxation_and_ground_state": ["The learned potential PET-MAD, first guess at the structure, which DFT may not use (12 atoms): 19 s on 4 vCPUs (AMD EPYC).", "r²SCAN single point, 11 runs (12 atoms): from 9 s (50 k-points, spin-polarised) to 25 s (144 k-points, spin-polarised, light settings) on 4 vCPUs, summing to 2.3 min.", "r²SCAN relaxation (12 atoms, 243 k-points, 4 steps): 24 s on 4 vCPUs (Intel Xeon 6975P-C).", "r²SCAN single point with band energies (12 atoms, 243 k-points, bands at 139 k-points): 39 s on 4 vCPUs (Intel Xeon Platinum 8223CL).", "Together these used 15 vCPU-minutes."]}}